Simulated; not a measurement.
{"formula": "CuAlS2", "space_group": "I-42d", "property": "point defect", "of": {"defect": "interstitial Al"}, "method": {"name": "r²SCAN supercell at one k-point, searched from several starting structures in PBEsol, corrected for its size, and set against HSE06's band edges", "program": "VASP 6.6.1, with our DFT code for the band edges and the permittivity, and pydefect 0.10.1 for the correction", "known_error": "This sort of defect wasn't checked systematically, but donors' levels deeper than 0.1 eV were 0.4 eV from measured ones on average, and anion vacancies' 0.6 eV; formation energies were 0.5 eV off for Schottky and Frenkel pairs, nearly all in halides, and a like calculation of neutral oxygen vacancies was 0.8 eV off."}, "notes": ["Charges from +3 to −3 were calculated, in a supercell of 48 atoms whose images lie 9.9 Å apart. There, at one mean-value k-point, away from Γ, VASP relaxed 14 defect structures with PBEsol, and then, with r²SCAN, the best at each charge that the defect held. A relaxation stops, often at its first step in the second functional, once it is predicted to gain under 4 meV more in the first or 8 meV in the second, and that gain is counted. One that runs out of steps may have up to 50 meV left. The size correction (after Kumagai and Oba) uses a static permittivity of 7.8 to 8.1 by axis.", "The remaining notes are on the crystal's structure and ground state.", "r²SCAN puts Cu's and Ag's filled d levels too high, so such a compound's gap is typically 0.6 to 1.1 eV too narrow, and can close."], "structure": {"cell": {"a": 5.294, "c": 10.478}, "sites": [["Cu", "4a", 0, 0, 0], ["Al", "4b", 0, 0, 0.5], ["S", "8d", 0.2568, 0.25, 0.125]], "relaxed_in": "r²SCAN", "starting_structure": "a measured one from the Crystallography Open Database"}, "values": {"host_band_gap_eV": 3.16, "stable_charges": [3, 2, 1, 0, -1], "transition_levels": [{"charges": "+3/+2", "above_valence_band_eV": 0.83, "below_conduction_band_eV": 2.33}, {"charges": "+2/+1", "above_valence_band_eV": 0.89, "below_conduction_band_eV": 2.27}, {"charges": "+1/0", "above_valence_band_eV": 2.35, "below_conduction_band_eV": 0.8}, {"charges": "0/-1", "above_valence_band_eV": 3.09, "below_conduction_band_eV": 0.06}], "formation_energy_with_fermi_level_at_valence_band_top_eV": {"+3": 1.25, "+2": 2.08, "+1": 2.97, "0": 5.32, "-1": 8.42, "-2": 11.68, "-3": 15.62}, "formation_energy_with_fermi_level_in_mid_gap_eV": 4.55, "growth_for_these_energies": {"favours_the_defect": "most", "chemical_potentials_from_elements_at_0_K_eV": {"Al": -0.95}, "in_equilibrium_with": ["elemental Cu", "solid CuAl₅S₈ from the Materials Project"]}, "opposite_growth": {"chemical_potentials_from_elements_at_0_K_eV": {"Al": -3.27}, "in_equilibrium_with": ["elemental S", "solid Cu₃AlS₄ from our own calculations"], "adds_to_formation_energy_eV": 2.32}, "unpaired_electrons": {"+3": 0, "+2": 1, "+1": 0, "0": 1, "-1": 0}, "capture_of_a_carrier": {"charge_before": 2, "captures": "electron", "zero_phonon_line_eV": 2.27, "relaxation_energy_eV": 0.48, "mean_phonon_energy_meV": 37, "huang_rhys_factor": 13.0, "classical_barrier_to_nonradiative_capture_eV": 1.67, "emission_peak_if_radiative_eV": 1.79, "emission_width_at_300_K_eV": 0.4}}, "ground_state": {"method": "r²SCAN", "program": "our DFT code", "energy_above_hull_meV_per_atom": 0, "magnetic_order": "none"}, "notes_on_the_results": {"notes": ["Aligned by the mean electrostatic potential, HSE06's valence-band top lies 0.82 eV below r²SCAN's, and its conduction-band bottom 0.04 eV above r²SCAN's, whose gap is 2.29 eV with the supercell's settings. Unless it is said below, a deep level stays put while those edges move, so its depth changes by that edge's shift.", "At a charge of +3, it has 4 S at 2.27 Å and 3 Cu at 2.53 to 2.71 Å. At a charge of +2, with one unpaired electron and 34% of the atoms' spin on one Al, it has 2 S at 2.21 to 2.69 Å and 2 Cu at 2.52 Å, and 2 Cu atoms have moved 0.8 Å away from it. At a charge of +1, it has 1 S at 2.23 Å, 2 Cu at 2.57 Å and 2 Al at 2.64 Å, and 2 Cu atoms have moved 0.8 to 0.9 Å away from it. At a charge of 0, with one unpaired electron and 48% of the atoms' spin on two Cu and one S, it has 3 S at 2.24 to 2.56 Å, 2 Cu at 2.54 to 2.69 Å and 2 Al at 2.62 to 2.71 Å, and one Cu atom has moved 1.3 Å away from it. At a charge of −1, it has 2 S at 2.29 to 2.36 Å, 2 Al at 2.50 to 2.73 Å and 1 Cu at 2.58 Å, and one S atom has moved 1.5 Å off its site.", "From its element at 0 K, whatever else that would form, it costs 0.95 eV less.", "At a charge of +2 the defect can capture an electron from the conduction-band bottom, which frees 2.27 eV. The atoms then move, by 2.9 amu^½ Å in mass-weighted distance, and give 0.48 eV to phonons, so the emission peaks at 1.79 eV. Of that relaxation, 0.08 eV is the correction for the cell's size, mostly for the ions' polarisation beyond it. The motion and its forces are only those within the cell. By the forces that set off that motion, the phonons' mean energy is 37 meV, and so the Huang–Rhys factor is 13. That makes the band 0.31 eV wide at half its height in the cold, and 0.40 eV at 300 K. The two states' parabolas cross 1.7 eV up, which is the classical barrier to capture without light. Any error in HSE06's gap passes into these energies. Stiff modes rule the phonons' mean energy, so the Huang–Rhys factor is a lower bound. In our tests in GaN, this method's emission peaks were 0.15 to 0.9 eV too low.", "The size correction reaches 2.7 eV, so the energy at a charge of +3 is less sure. The level (0/−1) lies so near the conduction-band bottom that the charge −1 may not be stable. The charge +2 is stable by only 0.03 eV, which is within this method's error, so it may not be stable at all. Each charge's spin was chosen in PBEsol, at a k-point that splits degenerate levels, so a higher one may be the true one. Only its likeliest places were calculated, so a lower one may have been missed. Only the nearest neighbours are listed, so longer bonds may be left out. HSE06 often makes so wide a gap too narrow, by a few tenths of an eV or, in the widest, by over 2 eV, so levels may lie further from one edge or both than is given, and one just inside the true gap may be missed. The edges' error also passes into the formation energies of charged states, and of those with a shallow or localised carrier."]}, "run_times": {"this_property": ["Our DFT code, r²SCAN single point (8 atoms, 75 k-points): 2 s on 4 vCPUs (AMD EPYC).", "Our DFT code, HSE06 single point with band energies (8 atoms, 75 k-points, bands at 2 k-points): 17 s on 16 vCPUs (AMD EPYC).", "Our DFT code, r²SCAN single point with band energies (8 atoms, 147 k-points, bands at 4 k-points): 3 s on 4 vCPUs (AMD EPYC).", "Our DFT code, r²SCAN DFPT Γ-point phonons, permittivity and Born charges with their ground state (8 atoms, 5×5×5 k-mesh, 6×6×6 k-mesh for the field's response in a reduced basis): 66 s on 16 vCPUs (AMD EPYC).", "pydefect, finite-size charge corrections, 20 runs: 2 to 3 s each on 4 vCPUs (Intel Xeon), summing to 41 s.", "Its runs, timed or not, include those on the perfect crystal, and any on an element, but not those behind its hull of competing phases."]}}